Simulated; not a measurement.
{"material": "amorphous SiO₂/largely crystalline HfO₂ with an oxide layer of 50% In and 50% Th", "family": "dipole layers between amorphous silica and largely crystalline hafnia", "design": {"dopant": "Th", "codopant": "In", "share": 50}, "added_cations_1e14_per_cm2": {"In": 3.63, "Th": 3.63}, "method": "Learned potentials made this structure. NEP89 quenched the two films, and PET-MAD relaxed them, and then, with every mass set to 25 u, melted the middle of the stack at 5000 K, held it at 3200 K for 4.5 ps, cooled it to 1400 K in 9 ps and then to 100 K, and relaxed it. r²SCAN at 500 eV (PAW, Γ point, dipole correction) then relaxed it for up to 12 steps, towards 0.12 eV/Å. Atoms tagged 0 stayed where the potentials put them, and those tagged 2 moved as one body. The undoped stacks' and crystalline oxides' values were calculated beforehand in the DFT code, with the same PAW files. A threshold shift is the vacuum step of a blank, which is the same stack with a layer of HfO₂, less this stack's.", "check_against_measurements": "This method missed its check: for six elements, differences between mean shifts were 0.32 V off, where 0.25 was allowed and predicting no change gives 0.44. That supports a large change's direction, and not its size. The other quantities are unchecked. No measured shift was compared for In. No measured shift was compared for Th.", "limits": "There is no silicon channel, gate metal or fixed charge, and the layer was put at the interface by hand. The potentials have no explicit long-range electrostatics. PET-MAD's energies favour large dipoles more than r²SCAN's do, so it probably exaggerates differences between layers. The slab's free faces can set its gap. The melt's height is fixed by an assumed volume for each oxide, which the added thickness mostly repeats.", "note": "This is one small glass. Its step scatters from glass to glass by 0.6 to 1.2 V, depending on the layer, so only the mean of many is a prediction. A state's shares are as the DFT code divides it among the atoms, and another division would give other shares.", "zero_of_the_shifts": "The blank only adds HfO₂ to HfO₂, which should shift nothing, yet its vacuum step lies 0.26 ± 0.05 V from that of the stack with no layer, for an unknown cause. So the zero of these shifts is unsure by about that much, and those from the blank were mostly more negative than the measured ones. This layer's mean shift is negative from the blank and positive from the stack with no layer, so the calculation doesn't show which way it moves a threshold.", "threshold_shift_of_all_cells_V": {"mean": -0.2, "standard_error": 0.065, "cells": 126, "mean_from_the_stack_with_no_layer": 0.063}, "r2SCAN": {"vacuum_step_hafnia_less_silica_eV": -0.862, "slab_gap_eV": 3.708, "highest_filled_state_shares": {"O": 0.96, "Si": 0.02, "Hf": 0.0, "Th": 0.0, "In": 0.02}, "lowest_empty_state_shares": {"O": 0.56, "Si": 0.06, "Hf": 0.04, "Th": 0.06, "In": 0.27}, "threshold_shift_V": 0.408, "largest_force_left_eV_per_angstrom": 0.103, "dopants": {"In": {"effective_coordination_number": 4.91, "oxygen_bond_angstrom": 2.122, "share_of_its_oxygens_on_Si": 0.62, "share_of_its_oxygens_on_Hf": 0.57}, "Th": {"effective_coordination_number": 5.52, "oxygen_bond_angstrom": 2.32, "share_of_its_oxygens_on_Si": 0.48, "share_of_its_oxygens_on_Hf": 0.65}}, "Si_O_Si_bridges": 37, "oxygens_on_one_Si": 22, "O_O_bonds": 0}, "structure_from_the_learned_potentials": {"cell_angstrom": [10.5, 10.5, 30.0], "elements": "O O Si Si Si O O O Si O O Si O O Si O Si O Si Si O O O O O Si O Si O O O O Si O Si Si O O Si O O O O Si O O O O O O Si O O Si O O O O O O Si O Si O Si Si O O O Si Si O O O O O O O Hf O O Hf O Hf O Hf Hf O Hf O Hf Hf O O Hf O O O Hf O O O O O O Hf O O Hf O O Hf O O Hf O Hf O Hf O Hf Hf Hf O Hf O Hf O O O Hf O O O O O O O O O Hf O O Hf O Th O O O O Th O O In O O O Th In O O O Th In In O", "tags": "1110001110011001101110100001111000000010001001111010111100111110101110002211112111212211122112112221222112211121111121111221221112121211221111121111111111111111111111", "positions_angstrom": [[8.349, 9.01, 10.852], [9.672, 0.746, 10.783], [1.11, 6.521, 11.282], [5.177, 0.056, 7.073], [10.236, 8.836, 7.459], [8.065, 0.122, 8.772], [3.405, 4.629, 14.329], [1.459, 1.994, 10.709], [4.988, 4.876, 14.371], [1.141, 4.42, 7.852], [4.697, 5.555, 5.892], [2.646, 3.73, 15.492], [3.836, 2.704, 9.253], [2.021, 5.082, 5.488], [1.091, 3.98, 6.286], [1.002, 5.077, 11.97], [5.798, 9.938, 12.857], [6.965, 6.523, 7.036], [9.093, 10.049, 9.874], [4.603, 4.137, 9.489], [1.151, 6.35, 9.648], [5.476, 10.496, 8.636], [10.182, 7.314, 11.436], [4.266, 1.364, 6.674], [8.49, 2.088, 7.043], [3.159, 6.142, 6.018], [2.283, 10.496, 5.702], [5.246, 0.334, 10.185], [1.04, 3.655, 15.195], [3.643, 0.538, 10.469], [8.257, 6.84, 9.413], [9.384, 10.019, 6.663], [2.674, 8.983, 6.216], [4.204, 9.258, 6.794], [2.622, 1.268, 6.686], [8.585, 3.684, 6.7], [8.774, 4.814, 7.88], [2.877, 6.382, 7.605], [2.698, 1.604, 9.687], [6.706, 0.15, 6.467], [2.934, 7.616, 5.334], [1.292, 8.655, 7.048], [9.111, 7.856, 14.478], [8.154, 0.487, 7.194], [1.854, 2.555, 6.108], [0.655, 6.283, 14.657], [2.308, 7.447, 11.862], [7.763, 6.534, 11.791], [5.555, 4.11, 10.816], [9.471, 7.399, 7.266], [5.217, 7.124, 15.974], [7.084, 4.106, 6.109], [1.907, 10.09, 19.284], [0.161, 1.656, 11.694], [3.272, 5.027, 9.674], [5.632, 9.684, 11.266], [10.009, 3.853, 5.853], [5.543, 4.683, 8.256], [3.835, 7.373, 15.194], [1.02, 9.006, 14.21], [0.487, 0.109, 14.477], [9.003, 2.773, 16.187], [0.149, 7.78, 14.982], [2.164, 1.002, 8.246], [8.689, 7.422, 10.838], [2.068, 5.464, 8.669], [9.658, 2.852, 12.246], [1.274, 0.697, 15.746], [5.636, 5.936, 13.372], [8.352, 6.4, 7.898], [6.032, 5.204, 6.782], [10.206, 9.215, 9.04], [9.316, 3.267, 23.021], [1.81, 10.127, 22.402], [6.706, 0.873, 19.046], [6.183, 2.643, 16.477], [7.929, 9.107, 17.567], [2.878, 8.002, 20.904], [3.253, 8.528, 22.851], [5.124, 7.997, 17.324], [1.888, 6.494, 18.735], [8.559, 5.169, 19.36], [9.894, 8.611, 24.666], [5.898, 3.697, 21.878], [1.841, 1.532, 24.327], [3.022, 1.491, 22.664], [8.836, 8.543, 19.325], [4.938, 5.658, 21.873], [7.686, 4.16, 16.142], [4.07, 3.309, 22.817], [8.627, 1.348, 22.816], [0.463, 0.012, 20.712], [4.12, 0.009, 17.934], [6.751, 4.684, 23.562], [5.886, 10.341, 21.635], [10.162, 3.999, 18.77], [9.707, 6.961, 22.78], [7.153, 7.674, 24.592], [5.878, 6.548, 23.641], [5.302, 9.037, 19.844], [9.821, 10.102, 22.526], [1.445, 3.483, 22.528], [1.922, 8.579, 24.481], [9.832, 1.742, 21.071], [6.146, 10.496, 15.997], [0.567, 6.854, 24.241], [1.664, 6.743, 22.542], [4.401, 1.073, 20.797], [6.054, 9.827, 17.966], [2.254, 4.776, 20.619], [1.833, 4.958, 24.55], [3.113, 1.237, 19.208], [1.357, 2.253, 18.676], [0.063, 8.513, 20.588], [5.979, 2.62, 18.551], [9.903, 6.737, 19.054], [8.66, 5.171, 22.782], [6.688, 7.501, 15.449], [0.642, 3.295, 20.493], [5.27, 3.781, 20.032], [0.935, 6.685, 20.565], [2.964, 5.104, 22.842], [0.453, 3.316, 24.222], [7.425, 6.898, 19.39], [8.323, 8.47, 23.187], [9.836, 1.351, 24.509], [5.255, 1.574, 15.096], [10.107, 5.094, 21.077], [8.322, 4.911, 14.187], [7.32, 10.264, 23.185], [5.863, 7.182, 20.602], [9.857, 5.142, 24.562], [1.93, 1.653, 20.942], [5.337, 8.319, 22.404], [7.346, 6.807, 22.178], [7.672, 9.12, 20.902], [3.882, 6.694, 23.902], [4.248, 10.452, 23.089], [6.224, 1.029, 13.264], [9.769, 10.425, 18.984], [7.477, 6.764, 13.678], [6.758, 1.841, 21.996], [7.664, 4.426, 21.049], [0.628, 10.201, 24.115], [9.467, 0.101, 15.082], [3.212, 8.344, 18.665], [0.39, 7.927, 16.567], [5.787, 3.445, 14.058], [3.473, 2.328, 15.429], [0.684, 0.843, 13.032], [0.498, 5.639, 17.059], [5.442, 5.406, 15.916], [6.247, 1.567, 10.61], [3.544, 4.727, 18.925], [7.326, 4.028, 18.23], [2.666, 4.598, 16.895], [4.351, 9.855, 13.612], [6.942, 2.986, 11.993], [7.838, 9.35, 15.377], [4.566, 6.456, 19.269], [6.94, 8.943, 13.404], [8.778, 5.579, 16.95], [10.307, 1.388, 17.278], [10.448, 4.48, 13.563], [3.059, 8.238, 13.513], [3.997, 2.753, 18.217]]}, "structure_after_r2SCAN": {"cell_angstrom": [10.5, 10.5, 30.0], "elements": "O O Si Si Si O O O Si O O Si O O Si O Si O Si Si O O O O O Si O Si O O O O Si O Si Si O O Si O O O O Si O O O O O O Si O O Si O O O O O O Si O Si O Si Si O O O Si Si O O O O O O O Hf O O Hf O Hf O Hf Hf O Hf O Hf Hf O O Hf O O O Hf O O O O O O Hf O O Hf O O Hf O O Hf O Hf O Hf O Hf Hf Hf O Hf O Hf O O O Hf O O O O O O O O O Hf O O Hf O Th O O O O Th O O In O O O Th In O O O Th In In O", "tags": "1110001110011001101110100001111000000010001001111010111100111110101110002211112111212211122112112221222112211121111121111221221112121211221111121111111111111111111111", "positions_angstrom": [[8.253, 8.993, 10.829], [9.649, 0.674, 10.768], [1.009, 6.508, 11.212], [5.177, 0.056, 7.073], [10.236, 8.836, 7.459], [8.065, 0.122, 8.772], [3.079, 4.366, 14.189], [1.44, 1.913, 10.756], [4.662, 4.611, 14.216], [1.141, 4.42, 7.852], [4.697, 5.555, 5.892], [2.328, 3.432, 15.343], [3.792, 2.708, 9.26], [2.021, 5.082, 5.488], [1.091, 3.98, 6.286], [0.814, 5.051, 11.845], [5.663, 9.768, 12.794], [6.965, 6.523, 7.036], [9.059, 10.001, 9.865], [4.597, 4.128, 9.492], [1.11, 6.363, 9.585], [5.476, 10.496, 8.636], [10.133, 7.371, 11.386], [4.266, 1.364, 6.674], [8.49, 2.088, 7.043], [3.159, 6.142, 6.018], [2.283, 10.496, 5.702], [5.202, 0.268, 10.184], [0.722, 3.414, 15.044], [3.611, 0.516, 10.465], [8.209, 6.828, 9.409], [9.384, 10.019, 6.663], [2.674, 8.983, 6.216], [4.204, 9.258, 6.794], [2.622, 1.268, 6.686], [8.585, 3.684, 6.7], [8.774, 4.814, 7.88], [2.877, 6.382, 7.605], [2.676, 1.591, 9.698], [6.706, 0.15, 6.467], [2.934, 7.616, 5.334], [1.292, 8.655, 7.048], [8.846, 7.575, 14.492], [8.154, 0.487, 7.194], [1.854, 2.555, 6.108], [0.405, 6.049, 14.583], [2.236, 7.381, 11.799], [7.75, 6.474, 11.789], [5.564, 4.044, 10.791], [9.471, 7.399, 7.266], [4.916, 6.82, 15.87], [7.084, 4.106, 6.109], [1.532, 9.652, 19.203], [0.125, 1.541, 11.7], [3.269, 5.034, 9.679], [5.503, 9.542, 11.206], [10.009, 3.853, 5.853], [5.543, 4.683, 8.256], [3.575, 7.153, 15.05], [0.758, 8.793, 14.207], [0.202, -0.105, 14.45], [8.61, 2.442, 16.023], [-0.101, 7.536, 14.96], [2.164, 1.002, 8.246], [8.624, 7.413, 10.84], [2.068, 5.464, 8.669], [9.606, 2.731, 12.206], [0.907, 0.469, 15.774], [5.378, 5.667, 13.249], [8.352, 6.4, 7.898], [6.032, 5.204, 6.782], [10.206, 9.215, 9.04], [8.902, 2.803, 22.912], [1.396, 9.664, 22.293], [6.327, 0.552, 18.86], [5.779, 2.316, 16.32], [7.544, 8.729, 17.489], [2.465, 7.546, 20.786], [2.838, 8.064, 22.742], [4.777, 7.611, 17.256], [1.489, 6.026, 18.638], [8.146, 4.736, 19.263], [9.48, 8.147, 24.556], [5.479, 3.236, 21.76], [1.427, 1.069, 24.218], [2.608, 1.027, 22.555], [8.445, 8.102, 19.222], [4.528, 5.203, 21.758], [7.293, 3.81, 15.977], [3.656, 2.846, 22.708], [8.213, 0.884, 22.707], [0.059, -0.436, 20.608], [3.707, -0.439, 17.83], [6.337, 4.22, 23.452], [5.462, 9.889, 21.556], [9.724, 3.529, 18.616], [9.293, 6.497, 22.671], [6.739, 7.21, 24.483], [5.464, 6.084, 23.531], [4.91, 8.629, 19.748], [9.407, 9.638, 22.417], [1.031, 3.019, 22.418], [1.508, 8.115, 24.372], [9.429, 1.302, 20.961], [5.795, 10.191, 15.934], [0.153, 6.39, 24.132], [1.25, 6.279, 22.433], [3.991, 0.641, 20.707], [5.657, 9.457, 17.878], [1.853, 4.323, 20.527], [1.419, 4.494, 24.441], [2.725, 0.805, 19.112], [0.962, 1.833, 18.612], [-0.347, 8.059, 20.483], [5.578, 2.27, 18.365], [9.507, 6.282, 18.929], [8.246, 4.707, 22.673], [6.392, 7.212, 15.379], [0.239, 2.848, 20.396], [4.87, 3.354, 19.904], [0.527, 6.241, 20.463], [2.55, 4.64, 22.732], [0.038, 2.852, 24.112], [7.033, 6.463, 19.297], [7.909, 8.007, 23.078], [9.422, 0.887, 24.4], [4.907, 1.23, 14.91], [9.699, 4.642, 20.956], [7.986, 4.569, 13.97], [6.906, 9.8, 23.076], [5.449, 6.746, 20.491], [9.443, 4.678, 24.453], [1.521, 1.201, 20.845], [4.923, 7.855, 22.294], [6.933, 6.359, 22.065], [7.276, 8.694, 20.777], [3.468, 6.23, 23.793], [3.834, 9.988, 22.98], [6.16, 0.804, 13.244], [9.381, 9.996, 18.904], [7.2, 6.49, 13.621], [6.346, 1.384, 21.896], [7.256, 3.969, 20.931], [0.214, 9.737, 24.006], [9.152, -0.166, 14.959], [2.802, 7.914, 18.545], [0.174, 7.597, 16.548], [5.464, 3.179, 13.949], [3.13, 2.025, 15.209], [0.537, 0.661, 13.041], [0.105, 5.236, 16.947], [5.098, 5.116, 15.771], [6.211, 1.456, 10.638], [3.144, 4.3, 18.834], [6.919, 3.697, 18.058], [2.343, 4.256, 16.77], [4.19, 9.806, 13.562], [6.894, 2.877, 12.045], [7.529, 9.075, 15.338], [4.173, 6.036, 19.142], [6.683, 8.669, 13.354], [8.419, 5.229, 16.737], [9.843, 1.076, 17.254], [10.262, 4.37, 13.414], [2.846, 8.196, 13.48], [3.583, 2.318, 18.089]]}, "run_times": ["melt and quench of 2 cells with the learned potential PET-MAD, 64 runs (166 atoms): 2,127 to 7,478 s each on 4 vCPUs (AMD EPYC, Intel Xeon).", "r²SCAN relaxation, 128 runs (166 atoms): 109 to 1,569 s each on 16 vCPUs (AMD EPYC, Intel Xeon).", "HSE06 single point, 4 runs (166 atoms): 486 to 1,029 s each on 16 vCPUs (AMD EPYC, Intel Xeon)."]}